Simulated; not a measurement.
{"formula": "In3Ga8Al3", "space_group": "Immm", "property": "relaxed structure and formation energy", "method": {"name": "r²SCAN", "program": "dft", "known_error": "On alloys and other crystals with few anions or none in our tests, it missed measured formation enthalpies by 0.05 eV per atom and volumes by 1.5% on average. Its competing phases and elements may have used any of our builds. Put on one zero, their energies agreed within 0.13 meV per atom in nine of ten, but about one magnetic run in fifty ended in another state."}, "notes": ["A learned potential took the relaxation's first steps, and DFT finished it. No distortion of lower symmetry was looked for, except any that an order of spins or orbitals brings, so the crystal may be unstable against one.", "The hull is built from a list of measured and predicted phases of these elements, in the same method. Most of those were relaxed by a learned potential and then loosely by DFT, which in a few left the potential's cell as it was.", "The states at the Fermi level are averaged over about 0.1 eV.", "A label such as In1 counts that element's sites, in the structure's order.", "The formation energy is relative to tetragonal In, α-Ga and fcc Al.", "Our list of phases has no other structure of this formula, so none was compared."], "structure": {"cell": {"a": 4.141, "b": 10.633, "c": 12.434}, "sites": [["In", "2a", 0, 0, 0], ["In", "4i", 0, 0, 0.3137], ["Ga", "8l", 0, 0.2905, 0.1441], ["Ga", "8l", 0, 0.3768, 0.3448], ["Al", "2d", 0.5, 0, 0.5], ["Al", "4h", 0, 0.1919, 0.5]], "relaxed_in": "r²SCAN", "before_relaxation": {"source": "a calculated one from the Alexandria database", "space_group": "Immm", "cell": {"a": 4.174, "b": 10.887, "c": 12.528}, "sites": [["In", "2a", 0, 0, 0], ["In", "4i", 0, 0, 0.3038], ["Ga", "8l", 0, 0.2915, 0.1465], ["Ga", "8l", 0, 0.3748, 0.3519], ["Al", "2d", 0.5, 0, 0.5], ["Al", "4h", 0, 0.1821, 0.5]]}}, "values": {"formation_energy_eV_per_atom": 0.078, "energy_above_hull_meV_per_atom": 78, "cohesive_energy_eV_per_atom": 2.83, "band_gap_eV": 0.0, "states_at_fermi_level_per_eV_per_atom": 0.33, "unenhanced_sommerfeld_coefficient_mJ_per_K2_per_mol_of_atoms": 0.78, "density_g_per_cm3": 5.96, "volume_Å3_per_atom": 19.55, "magnetic_order": "none", "dimensions_of_bonding": 3, "is_polar": false, "nearest_neighbours_Å": {"Ga–Ga": 2.62, "Ga–Al": 2.74, "In–Ga": 3.09}, "neighbours": {"In1": "8 Ga at 3.12 Å", "In2": "8 Ga (4 at 3.09 and 4 at 3.14 Å) and 4 Al (2 at 3.09 and 2 at 3.11 Å)", "Ga1": "3 Ga (1 at 2.66 and 2 at 2.73 Å), 3 Al (2 at 2.74 and 1 at 2.86 Å) and 2 In at 3.09 Å", "Ga2": "4 Ga (1 at 2.62, 1 at 2.66 and 2 at 2.73 Å), 1 Al at 2.76 Å and 4 In (2 at 3.12 and 2 at 3.14 Å)", "Al1": "4 Ga at 2.86 Å, 4 Al at 2.91 Å and 4 In at 3.11 Å [cuboctahedron]", "Al2": "6 Ga (4 at 2.74 and 2 at 2.76 Å), 2 Al at 2.91 Å and 2 In at 3.09 Å"}, "shortest_distances_of_other_pairs_Å": {"In–In": 3.9}, "lowest_mixture_of_other_formulas": [{"formula": "Ga", "share_of_atoms": 0.571}, {"formula": "Al", "share_of_atoms": 0.214}, {"formula": "In", "share_of_atoms": 0.214}], "energy_above_that_mixture_meV_per_atom": 78}, "notes_on_the_results": {"notes": ["No moments survive from a start with parallel spins."]}, "run_times": {"relaxation_and_ground_state": ["The learned potential PET-MAD, first guess at the structure, which DFT may not use (14 atoms): 17 s on 4 vCPUs (AMD EPYC).", "r²SCAN single point, 2 runs (14 atoms): 11 s (135 k-points, light settings) and 18 s (40 k-points, spin-polarised) on 4 vCPUs (AMD EPYC).", "r²SCAN single point (14 atoms, 135 k-points, spin-polarised, light settings): 8 s on 16 vCPUs (AMD EPYC).", "r²SCAN relaxation, 2 runs (14 atoms): 15 s (324 k-points, 4 steps) and 18 s (135 k-points, 12 steps) on 16 vCPUs (AMD EPYC).", "r²SCAN single point with band energies (14 atoms, 160 k-points, bands at 135 k-points): 16 s on 16 vCPUs (AMD EPYC).", "Together these used 18 vCPU-minutes."]}}